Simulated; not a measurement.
{"material": "amorphous Nb₅₈Zr₁₈Te₂₄ oxide", "nominal_atomic_percent": {"Nb": 17.63, "O": 69.6, "Te": 7.29, "Zr": 5.47}, "how_its_cells_were_made": "The learned potential PET-MAD-S 1.6 cooled 6 melts of about 102 atoms (starting temperature 3300 to 3600 K) at 73 to 80 K/ps, with its pressure corrected to DFT's, to 45% of their starting temperature, and then to 300 K in a few ps. VASP, in r²SCAN+rVV10 without spin, then relaxed each glass's atoms and volume at 0 K. Springs kept the hot anions from pairing. So fast a quench leaves more disorder than a real glass has, and the composition may really crystallise or unmix.", "cells": 6, "density": {"method": "The volume that VASP's r²SCAN+rVV10 gave after the learned potential's quench.", "known_error": "It was 4% from the measured density (root mean square) in 45 oxide glasses and dense films.", "g_per_cm3": 4.86}, "thermal_conductivity": {"method": "Calculated by the harmonic theory of Allen and Feldman, in r²SCAN+rVV10 without spin, by our plane-wave PAW DFT code. That relaxed each cell's atoms again at its volume, to 0.003 eV/Å, and found its force constants by perturbation theory, at 500 eV and Γ. They were interpolated to 4×4×4 wavevectors, with the long-ranged forces of the Born charges. A mode's diffusivity sums its couplings to the others by the heat flux, and we gave that sum's delta function a Gaussian's standard deviation of 1 to 1.1 meV, which is four spacings of the lower half of the modes. The modes have Bose–Einstein statistics, and the structure is frozen at every temperature. Anharmonicity, the long free paths of sound waves, any electrons' heat and a film's interfaces are left out.", "known_error": "It usually reads low, and it failed its check on films. For about 55 bulk oxide glasses at room temperature, it gave a median 0.8 of the measured value, and 0.65 to 1.1 for eight in ten. About a quarter of those were measured as diffusivities, which we multiplied by our own heat capacities. For 19 oxide and nitride films the median was 0.8 too, but that range was 0.5 to 1.6, and it predicted the changes between one laboratory's films no better than assuming none. In–Zn and In–Ga–Zn oxides read 0.45 to 0.75, and no oxide of Hf or Zr could be checked. Other temperatures are nearly unchecked, and the cold values can be much lower still, as Si₃N₄'s was at 100 K.", "numerical_tests": "In tests on three to fourteen oxide cells each, other k-points, a higher cutoff or HSE06 moved the value at 300 K by under 2%. Twice the atoms moved Al₂O₃'s by 2%, and SiO₂'s by −1 ± 8%. VASP's force constants, with our own sum, agreed within 3% in two cells.", "cautions": ["Some of these results are doubtful; see the notes after them."], "at_300_k_w_per_m_k": 0.736, "its_standard_error_over_the_cells": 0.03, "by_cell_at_300_k_w_per_m_k": {"1": 0.794, "2": 0.816, "3": 0.726, "4": 0.702, "5": 0.731, "6": 0.648}, "thermal_diffusivity_at_300_k_mm2_per_s": 0.337, "by_temperature_w_per_m_k": {"100 K": 0.38, "150 K": 0.518, "200 K": 0.615, "250 K": 0.685, "300 K": 0.736, "400 K": 0.802, "500 K": 0.839, "600 K": 0.862}, "notes_on_the_results": {"cautions": ["In cell 1, some interpolated modes away from Γ are imaginary, and are left out."]}}, "minimum_thermal_conductivity": {"method": "Cahill and Pohl's formula, for comparison, with the speeds of sound from Voigt's averages of VASP's r²SCAN+rVV10 elastic constants. For those a learned potential proposed how the ions follow a strain.", "known_error": "For about 75 oxides and nitrides, the value at 300 K was a median 1.0 times the measured one, and 0.7 to 1.6 for eight in ten. Such cells' Young's moduli average about a fifth under the measured ones, so the speeds are probably a tenth low.", "longitudinal_and_transverse_speeds_km_per_s": [4.38, 2.42], "at_300_k_w_per_m_k": 0.8, "at_high_temperature_w_per_m_k": 0.87}, "thermodynamics": {"method": "Our harmonic sums over the same r²SCAN+rVV10 modes of our DFT code, at constant volume.", "known_error": "They weren't checked against measurements. They leave out anharmonicity, expansion, the glass transition and the configurational entropy.", "heat_capacity_j_per_g_k": {"100 K": 0.193, "150 K": 0.286, "200 K": 0.357, "250 K": 0.41, "300 K": 0.449, "400 K": 0.5, "500 K": 0.529, "600 K": 0.547}, "vibrational_entropy_at_300_k_j_per_k_and_mole_of_atoms": 20.4, "zero_point_energy_mev_per_atom": 68.8}, "vibrations": {"method": "Our sums over the same harmonic r²SCAN+rVV10 modes and Allen–Feldman diffusivities of our DFT code, with the cells pooled. A participation ratio is 1 where all atoms share a mode's energy equally.", "known_error": "They weren't checked against measurements. In four cells of various glasses, VASP's wavenumbers agreed within about 5 cm⁻¹ (root mean square). So small a cell describes the lowest band poorly, and overstates a localised mode's participation ratio.", "columns": ["per cent of the modes", "their mean diffusivity in mm²/s", "per cent of the conductivity at 300 K", "their mean participation ratio at Γ", "per cent of the infrared intensity at Γ, by the Born charges of every cell"], "by_wavenumber_per_cm": {"0 to 100": [10.1, 0.544, 21.3, 0.28, 1.6], "100 to 200": [18.2, 0.38, 26.0, 0.41, 6.9], "200 to 300": [18.2, 0.326, 20.8, 0.43, 14.4], "300 to 400": [14.7, 0.276, 12.8, 0.39, 14.8], "400 to 500": [12.1, 0.229, 7.6, 0.28, 13.5], "500 to 600": [7.6, 0.223, 3.9, 0.19, 17.2], "600 to 700": [7.9, 0.251, 3.7, 0.22, 19.0], "700 to 800": [4.5, 0.301, 2.0, 0.2, 7.9], "800 to 900": [4.4, 0.302, 1.6, 0.19, 3.2], "900 to 1000": [2.3, 0.149, 0.3, 0.11, 1.5], "1000 to 1100": [0.1, 0.015, 0.0, 0.04, 0.1]}}, "dielectric_response": {"method": "Perturbation theory in r²SCAN+rVV10 by our DFT code, on a shifted 2×2×2 mesh, with the ions' part from the harmonic modes at Γ. One soft mode can dominate that part in a cell, so these are medians over every cell.", "known_error": "These weren't themselves checked against measurements. In 356 oxide cells both constants were a median 2% above those of a method in VASP, whose static constant erred by about 25% against measured oxides. That one was 1.6 to 1.8 times too high for five of nine films with much La or Zr, and only 0.4 to 0.6 of the four highest measured constants, those of Nb₂O₅, SrTa₂O₆, LaLuO₃ and a bismuth borate.", "electronic_dielectric_constant": 4.59, "static_dielectric_constant": 26.8, "mean_born_charges_e": {"Nb": 6.16, "O": -2.45, "Te": 4.42, "Zr": 5.67}}, "run_times": ["r²SCAN+rVV10 relaxation, perturbation theory with a field and Allen–Feldman sums in our DFT code, 6 runs (102 atoms): 583 to 703 s each on 16 vCPUs (AMD EPYC)."]}